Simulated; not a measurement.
{"formula": "LaMn2Si3", "space_group": "Cmcm", "property": "altermagnetism and spin splitting", "method": {"name": "r²SCAN", "program": "dft", "known_error": "Its classing of a given order agreed with a second analysis for all 137 antiferromagnets in our tests, so it is as sure as the calculated order and structure."}, "notes": ["The remaining notes are on the crystal's structure and ground state.", "r²SCAN can give a metal moments that are too large, or that the real one lacks, and can choose the wrong order."], "values": {"is_altermagnet": false, "largest_spin_moment_within_a_sphere_μB": 2.25, "best_other_order_less_best_altermagnet_meV_per_magnetic_atom": -366}, "structure": {"cell": {"a": 9.935, "b": 7.624, "c": 5.121}, "sites": [["La", "4c", 0, 0.1674, 0.25], ["Mn", "8e", 0.3038, 0, 0], ["Si", "4c", 0, 0.5797, 0.25], ["Si", "8g", 0.1949, 0.7761, 0.25]], "relaxed_in": "r²SCAN", "starting_structure": "a calculated one from the Alexandria database"}, "ground_state": {"method": "r²SCAN", "program": "dft", "energy_above_hull_meV_per_atom": 65, "magnetic_order": "antiferromagnetic"}, "notes_on_the_results": {"notes": ["In the calculated order, spins are parallel out to 2.56 Å, and opposed in all of the Mn–Mn pairs at 3.90 Å and in none at 3.96 Å. The real crystal's pattern can be another.", "It isn't an altermagnet, since a translation takes one spin's atoms to the other's, which makes the two spins' bands the same at every k-point. Of the orders that were searched, the best altermagnet lies 366 meV per Mn higher. That compares the best order of each sort on the structure and k-points of the search's rougher runs, and so leaves out what each gains by relaxing."]}}